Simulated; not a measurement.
{"formula": "Tl3PaPu3Se8", "space_group": "R-3m", "property": "refractive index and optical absorption", "method": {"name": "r²SCAN+rVV10 by independent particles, moved to HSE06's gap, without excitons, local fields, phonons or spin–orbit coupling", "program": "dft", "known_error": "We have no test on magnets, and in our tests on 54 other crystals with direct gaps over 1.2 eV, it missed the refractive index measured below the gap by 3% on average."}, "notes": ["Spin–orbit coupling, which is left out, splits a partly filled f shell, and may change the gap and this spectrum markedly.", "The onsets share the error of HSE06's gap. We have no test on such magnets, and in our tests on four magnetic dioxides of actinides HSE06 missed the measured gap by 0.3 eV on average.", "The remaining notes are on the crystal's structure and ground state.", "Few compounds of Pa have been made, so a missing competing phase is likelier than usual.", "A partly filled 5f shell has several states in r²SCAN, and a calculation can end in one that is up to 0.1 eV per atom above the lowest, with another gap and another ranking of the magnetic orders.", "The ground state's moments on protactinium and plutonium are the spins alone, without the orbital moments that spin–orbit coupling brings. The real moments on protactinium and plutonium, and their order, may be quite different, or they may vanish.", "r²SCAN puts the filled 5f levels of protactinium and plutonium too high and the empty ones too low, so the real gap may be much wider than r²SCAN's.", "r²SCAN+rVV10 can choose the wrong magnetic order, or give one to a crystal that really has none."], "caution": "Some of these results are doubtful; see the notes after them.", "structure": {"cell": {"a": 8.479, "c": 22.878}, "sites": [["Tl", "9d", 0.5, 0, 0.5], ["Pa", "3a", 0, 0, 0], ["Pu", "9e", 0.5, 0, 0], ["Se", "6c", 0, 0, 0.2643], ["Se", "18h", 0.1626, 0.8374, 0.0687]], "relaxed_in": "r²SCAN+rVV10", "starting_structure": "a calculated one from the Alexandria database"}, "values": {"refractive_index_at_long_wavelengths": 2.54, "electronic_permittivity": 6.45, "refractive_index_at_589_nm": 2.66, "refractive_index_at_589_nm_by_polarisation": {"across c": 2.79, "along c": 2.5}, "birefringence_at_long_wavelengths": 0.213, "birefringence_at_589_nm": 0.284, "abbe_number": null, "onset_of_direct_absorption_at_1_per_μm_eV": 2.01, "onset_above_band_gap_eV": 0.0, "onset_of_direct_absorption_at_10_per_μm_eV": 2.04, "direct_absorption_at_589_nm_per_μm": 15, "efficiency_of_an_ideal_solar_cell_0.5_μm_thick_by_direct_absorption_percent": 17.4}, "ground_state": {"method": "r²SCAN+rVV10", "program": "dft", "energy_above_hull_meV_per_atom": 20, "magnetic_order": "antiferromagnetic"}, "notes_on_the_results": {"notes": ["Every transition is moved up by 1.74 eV, which makes the least direct gap 2.01 eV, as in HSE06. That is also its band gap.", "The transition across r²SCAN+rVV10's least direct gap is forbidden or nearly so: its Kane energy 2|p|²/m is under 0.01 eV. The first transition at that point whose mean Kane energy is 1 eV or more lies 2.06 eV higher. But absorption is strong just above that gap, so the transition across the least direct gap doesn't describe the edge.", "Some polarisation reaches 1 per μm at 2.01 eV, but from 2.35 to 2.64 eV none does, and only at 2.69 eV do they all. By axis, it is first reached at 2.01 eV across c and 2.69 eV along c. In between, the strongest absorption falls back to 0.01 per μm, at 2.49 eV.", "Up to 9 eV, the mean ε₂, smoothed by 0.1 eV, has peaks of 3.0 at 2.2 eV, 2.5 at 3.1 eV, 4.1 at 4.2 eV and 12 at 6.6 eV.", "Light of 589 nm lies above the direct gap, so the index there is the real part of a complex one, which we haven't tested and which can change fast with the wavelength. The mean index doesn't rise from 656 nm to 486, where it is 2.87 and 2.67, so it has no Abbe number.", "Sunlight (AM1.5G) offers 14.4 mA/cm² above the band gap of 2.01 eV, of which a film 500 nm thick on a mirror, with no reflection at its front, absorbs 11.1. With only the radiative loss of a perfect absorber with that gap, a film's efficiency would be 17.4%. That is as uncertain as the absorption near the edge.", "The shift exceeds the gap that it corrects, so the strength of the absorption near the edge is uncertain. Where that absorption is strong, the index is uncertain too, even at long wavelengths. In a magnet one shift for all transitions is crude, and those within an ion's own shell, which colour many such crystals, are missing. With Tl, Pa and Pu, spin–orbit coupling could lower the edge by anything from almost nothing to about 1.2 eV, and no value from this spectrum is corrected for that. If p, d or f levels of Tl, Pa and Pu form a band edge, spin–orbit coupling mixes them, which can brighten a weak or forbidden transition, though not one that parity forbids, and can shrink the spread between polarisations. r²SCAN+rVV10 misplaces the f levels of Pa and Pu, so the transitions from or to them are unreliable.", "A weaker band lies below the main absorption, and the onset at 1 per μm may be either's.", "The remaining notes are on the crystal's structure and ground state.", "The ground state's band edges weren't searched for again with spin–orbit coupling, so its gap with that may be too wide."]}, "run_times": {"this_property": ["HSE06 single point with band energies, 2 runs (30 atoms, 4 k-points, bands at 2 k-points, spin-polarised): 17 to 35 min each on 32 vCPUs (Intel Xeon).", "PBEsol+U single point, 2 runs (30 atoms, 4 k-points, spin-polarised): 58 s to 2.2 min each on 4 vCPUs (Intel Xeon).", "PBEsol+U single point, 4 runs (30 atoms, 4 k-points, spin-polarised): 7.5 to 10 min each on 16 vCPUs (Intel Xeon), summing to 37 min.", "PBEsol+U search for the lowest filling of the orbitals (30 atoms, 4 k-points, spin-polarised, light settings): 5.5 min on 16 vCPUs (Intel Xeon).", "r²SCAN+rVV10 single point with independent-particle optics, 2 runs (30 atoms, 49 k-points, spin-polarised): 4.7 min (1 k-point for the optics, 135 empty bands) and 56 min (260 empty bands, k·p interpolation between the k-points) on 16 vCPUs (Intel Xeon).", "Together these used 55 vCPU-hours."]}}